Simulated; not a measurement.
{"formula": "CsNaMg2Bi2", "space_group": "P4mm", "property": "band gap", "method": {"name": "HSE06, without phonons or spin–orbit coupling, but for the values that name the coupling", "program": "dft", "known_error": "In our tests on 56 compounds of Tl, Pb or Bi, HSE06 without spin–orbit coupling missed the measured gap by 0.5 eV on average, and was usually too wide."}, "notes": ["The change that spin–orbit coupling makes to the gap is from HSE06 made self-consistent with it.", "The gap with the coupling is the one to compare with measurement.", "In our tests on 16 gaps under 4 eV, HSE06 with the coupling was 0.2 eV narrower than measured on average, and it can be 1 eV narrower in an ionic crystal."], "caution": "Some of these results are doubtful; see the notes after them.", "structure": {"cell": {"a": 4.798, "c": 9.255}, "sites": [["Cs", "1a", 0, 0, 0], ["Na", "1b", 0.5, 0.5, 0.357], ["Mg", "2c", 0.5, 0, 0.6227], ["Bi", "1a", 0, 0, 0.4225], ["Bi", "1b", 0.5, 0.5, 0.8045]], "relaxed_in": "r²SCAN+rVV10", "starting_structure": "a calculated one from the Open Quantum Materials Database"}, "values": {"band_gap_eV": 0.67, "gap_type": "indirect", "valence_top_at": "Z", "conduction_bottom_at": "Γ", "least_direct_gap_eV": 0.75, "least_direct_gap_at": "Γ", "band_gap_with_spin_orbit_eV": 0.05, "least_direct_gap_with_spin_orbit_eV": 0.16}, "ground_state": {"method": "r²SCAN+rVV10", "program": "dft", "energy_above_hull_meV_per_atom": 30, "band_gap_eV": 0.56, "band_gap_with_spin_orbit_eV": 0.0, "magnetic_order": "none"}, "notes_on_the_results": {"notes": ["In so narrow a gap the coupling may have inverted the bands, which this calculation doesn't check."]}, "run_times": {"this_property": ["HSE06 single point (6 atoms, 64 k-points): 13 s on 16 vCPUs (Intel Xeon).", "HSE06+SOC single point (6 atoms, 64 k-points): 2.3 min on 16 vCPUs (Intel Xeon).", "HSE06+SOC single point with band energies, 2 runs (6 atoms, 64 k-points, bands at 3 k-points): 3.5 to 4.3 min each on 16 vCPUs (Intel Xeon).", "Together these used 2.8 vCPU-hours."]}}